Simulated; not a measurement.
{"material": "amorphous SiO₂/largely crystalline HfO₂ with an oxide layer of 50% Ca and 50% Pb", "family": "dipole layers between amorphous silica and largely crystalline hafnia", "design": {"dopant": "Ca", "codopant": "Pb", "share": 50}, "added_cations_1e14_per_cm2": {"Ca": 3.63, "Pb": 3.63}, "method": "Learned potentials made this structure. NEP89 quenched the two films, and PET-MAD relaxed them, and then, with every mass set to 25 u, melted the middle of the stack at 5000 K, held it at 3200 K for 4.5 ps, cooled it to 1400 K in 9 ps and then to 100 K, and relaxed it. r²SCAN at 500 eV (PAW, Γ point, dipole correction) then relaxed it for up to 12 steps, towards 0.12 eV/Å. Atoms tagged 0 stayed where the potentials put them, and those tagged 2 moved as one body. The undoped stacks' and crystalline oxides' values were calculated beforehand in the DFT code, with the same PAW files. A threshold shift is the vacuum step of a blank, which is the same stack with a layer of HfO₂, less this stack's.", "check_against_measurements": "This method missed its check: for six elements, differences between mean shifts were 0.32 V off, where 0.25 was allowed and predicting no change gives 0.44. That supports a large change's direction, and not its size. The other quantities are unchecked. No measured shift was compared for Ca. No measured shift was compared for Pb.", "limits": "There is no silicon channel, gate metal or fixed charge, and the layer was put at the interface by hand. The potentials have no explicit long-range electrostatics. PET-MAD's energies favour large dipoles more than r²SCAN's do, so it probably exaggerates differences between layers. The slab's free faces can set its gap. The melt's height is fixed by an assumed volume for each oxide, which the added thickness mostly repeats.", "note": "This is one small glass. Its step scatters from glass to glass by 0.6 to 1.2 V, depending on the layer, so only the mean of many is a prediction. A state's shares are as the DFT code divides it among the atoms, and another division would give other shares.", "zero_of_the_shifts": "The blank only adds HfO₂ to HfO₂, which should shift nothing, yet its vacuum step lies 0.26 ± 0.05 V from that of the stack with no layer, for an unknown cause. So the zero of these shifts is unsure by about that much, and those from the blank were mostly more negative than the measured ones.", "threshold_shift_of_all_cells_V": {"mean": -0.841, "standard_error": 0.073, "cells": 128, "mean_from_the_stack_with_no_layer": -0.576}, "r2SCAN": {"vacuum_step_hafnia_less_silica_eV": -1.047, "slab_gap_eV": 3.048, "highest_filled_state_shares": {"Si": 0.0, "O": 0.77, "Hf": 0.03, "Pb": 0.19, "Ca": 0.02}, "lowest_empty_state_shares": {"Si": 0.0, "O": 0.37, "Hf": 0.12, "Pb": 0.45, "Ca": 0.05}, "threshold_shift_V": -0.579, "largest_force_left_eV_per_angstrom": 0.116, "dopants": {"Ca": {"effective_coordination_number": 4.74, "oxygen_bond_angstrom": 2.357, "share_of_its_oxygens_on_Si": 0.65, "share_of_its_oxygens_on_Hf": 0.41}, "Pb": {"effective_coordination_number": 4.88, "oxygen_bond_angstrom": 2.466, "share_of_its_oxygens_on_Si": 0.05, "share_of_its_oxygens_on_Hf": 0.95}}, "Si_O_Si_bridges": 45, "oxygens_on_one_Si": 7, "O_O_bonds": 0}, "structure_from_the_learned_potentials": {"cell_angstrom": [10.5, 10.5, 29.0], "elements": "Si Si O O Si O O Si O Si Si Si O O O O Si Si O O O O Si O O O O O Si O Si O O O O O Si O Si O Si O O O O O O O O O Si O Si Si Si Si O Si O O O O O Si Si O O O O O O Si O O O O O O Hf O O O O O Hf O O Hf O Hf O O Hf O O O Hf Hf O Hf Hf O O Hf O O O O Hf Hf O Hf Hf Hf O O O O Hf O O O O O O O Hf O Hf Hf O O Hf O O O O Hf Hf Hf O Hf O O O Pb Ca Ca O Pb O O Ca Ca Pb Pb O O O O", "tags": "1001111011100101110100101010010110101001110001111110100011100001001110101122122121122222211111211212222112122221212111122211111121222121212111221111111111111111", "positions_angstrom": [[7.274, 4.587, 12.175], [10.06, 7.42, 6.345], [2.42, 7.739, 7.483], [1.244, 6.579, 9.941], [7.546, 10.346, 13.798], [0.531, 3.527, 9.411], [6.503, 6.336, 9.843], [6.4, 3.985, 6.891], [5.816, 9.926, 10.823], [2.664, 1.903, 12.004], [8.318, 1.956, 11.989], [7.18, 6.887, 6.039], [9.618, 8.591, 7.397], [3.93, 3.089, 12.3], [2.889, 2.609, 8.407], [0.842, 9.591, 10.207], [0.304, 3.542, 11.002], [7.599, 5.285, 9.415], [6.654, 5.325, 5.949], [10.419, 5.06, 11.534], [2.307, 5.9, 5.688], [6.117, 7.909, 5.308], [4.31, 4.463, 11.506], [0.992, 3.598, 6.882], [4.381, 4.135, 9.954], [8.722, 7.001, 5.479], [10.026, 7.703, 11.53], [6.251, 1.048, 8.455], [8.091, 9.01, 7.762], [7.911, 5.906, 12.786], [3.432, 8.661, 8.334], [2.089, 1.278, 10.562], [7.666, 8.8, 13.458], [0.709, 1.144, 8.329], [7.537, 3.115, 12.85], [4.889, 4.062, 7.461], [10.242, 6.368, 10.549], [2.571, 5.163, 8.162], [4.986, 8.916, 5.933], [3.261, 5.754, 11.593], [1.637, 0.26, 9.379], [0.583, 9.732, 13.004], [0.806, 8.001, 5.441], [0.138, 6.085, 7.106], [6.625, 2.439, 6.31], [4.808, 8.733, 12.972], [7.495, 1.377, 10.717], [7.728, 4.211, 10.654], [9.747, 2.446, 11.46], [9.093, 6.079, 9.477], [2.603, 7.009, 10.728], [2.778, 10.134, 8.326], [0.728, 8.871, 11.68], [1.266, 2.675, 8.216], [3.678, 4.028, 8.528], [6.469, 0.862, 6.83], [3.584, 7.883, 9.777], [5.065, 10.198, 12.289], [3.821, 0.629, 12.073], [7.447, 4.266, 8.091], [7.717, 10.283, 6.774], [4.834, 8.659, 7.539], [3.55, 8.438, 5.246], [6.82, 0.261, 9.787], [1.484, 5.181, 6.936], [7.299, 7.582, 7.524], [1.651, 3.321, 11.842], [7.816, 9.561, 9.275], [6.079, 0.481, 13.322], [5.354, 0.035, 5.906], [5.657, 4.953, 12.225], [2.321, 7.546, 5.868], [10.252, 10.1, 18.326], [9.896, 7.639, 19.289], [3.598, 4.334, 23.702], [6.043, 7.828, 23.75], [0.258, 2.033, 19.086], [6.363, 6.076, 21.938], [7.48, 0.828, 22.218], [3.758, 0.073, 15.105], [3.642, 6.073, 21.742], [7.72, 9.523, 17.902], [2.284, 8.464, 14.975], [8.896, 9.576, 21.741], [7.48, 4.327, 22.224], [8.85, 7.828, 23.699], [3.596, 0.829, 23.693], [2.231, 7.825, 22.22], [6.038, 0.823, 23.743], [1.74, 10.39, 14.587], [8.11, 0.81, 20.105], [0.621, 0.688, 16.085], [6.51, 7.735, 18.058], [4.58, 4.596, 18.644], [8.844, 0.83, 23.694], [5.565, 8.756, 16.543], [3.956, 4.953, 16.49], [10.144, 6.076, 23.327], [2.464, 7.801, 20.079], [2.231, 4.327, 22.224], [4.896, 9.574, 23.322], [6.362, 2.578, 21.936], [1.116, 9.576, 21.94], [6.455, 3.775, 18.177], [5.54, 3.648, 16.354], [6.042, 4.323, 23.754], [2.429, 5.754, 17.677], [8.89, 2.581, 21.742], [4.893, 6.074, 23.33], [2.228, 0.828, 22.222], [3.641, 2.584, 21.743], [8.795, 6.007, 19.58], [7.483, 7.826, 22.224], [9.025, 2.646, 19.576], [1.112, 6.075, 21.933], [2.598, 0.946, 19.994], [8.638, 0.749, 13.006], [2.886, 4.015, 15.176], [1.537, 0.875, 18.133], [8.848, 4.334, 23.7], [3.644, 9.574, 21.737], [1.111, 2.576, 21.932], [8.015, 2.545, 17.838], [7.436, 7.899, 19.992], [2.47, 4.302, 20.156], [2.843, 2.353, 17.734], [3.64, 2.728, 19.531], [4.86, 7.2, 18.892], [10.143, 9.575, 23.329], [3.3, 6.057, 19.53], [0.793, 7.824, 23.75], [0.787, 0.828, 23.751], [4.893, 2.576, 23.329], [4.436, 6.534, 15.456], [0.791, 4.324, 23.75], [7.399, 5.953, 17.956], [3.6, 7.827, 23.692], [8.877, 9.442, 19.637], [10.142, 2.577, 23.327], [4.246, 8.484, 14.979], [7.546, 4.26, 20.066], [9.278, 10.279, 16.54], [6.367, 9.575, 21.93], [8.89, 6.078, 21.741], [9.744, 8.665, 15.765], [1.07, 7.856, 17.398], [4.271, 2.265, 14.53], [1.708, 5.035, 13.562], [2.111, 1.57, 13.524], [0.581, 4.247, 16.722], [2.485, 9.637, 17.812], [7.671, 0.291, 15.374], [9.272, 7.17, 14.085], [6.601, 7.541, 11.71], [5.907, 0.537, 17.02], [4.003, 9.483, 19.491], [9.92, 4.59, 18.962], [0.197, 5.619, 15.028], [2.086, 7.972, 11.923], [5.507, 2.224, 19.058]]}, "structure_after_r2SCAN": {"cell_angstrom": [10.5, 10.5, 29.0], "elements": "Si Si O O Si O O Si O Si Si Si O O O O Si Si O O O O Si O O O O O Si O Si O O O O O Si O Si O Si O O O O O O O O O Si O Si Si Si Si O Si O O O O O Si Si O O O O O O Si O O O O O O Hf O O O O O Hf O O Hf O Hf O O Hf O O O Hf Hf O Hf Hf O O Hf O O O O Hf Hf O Hf Hf Hf O O O O Hf O O O O O O O Hf O Hf Hf O O Hf O O O O Hf Hf Hf O Hf O O O Pb Ca Ca O Pb O O Ca Ca Pb Pb O O O O", "tags": "1001111011100101110100101010010110101001110001111110100011100001001110101122122121122222211111211212222112122221212111122211111121222121212111221111111111111111", "positions_angstrom": [[7.207, 4.55, 12.153], [10.06, 7.42, 6.345], [2.42, 7.739, 7.483], [1.21, 6.53, 9.862], [7.437, 10.276, 13.649], [0.532, 3.523, 9.416], [6.442, 6.299, 9.772], [6.4, 3.985, 6.891], [5.739, 9.905, 10.705], [2.582, 1.866, 11.971], [8.296, 1.945, 11.981], [7.18, 6.887, 6.039], [9.618, 8.591, 7.397], [3.892, 2.998, 12.262], [2.889, 2.609, 8.407], [0.818, 9.534, 10.096], [0.291, 3.532, 11.014], [7.561, 5.258, 9.401], [6.654, 5.325, 5.949], [10.368, 5.054, 11.493], [2.307, 5.9, 5.688], [6.117, 7.909, 5.308], [4.256, 4.393, 11.499], [0.992, 3.598, 6.882], [4.384, 4.095, 9.946], [8.722, 7.001, 5.479], [9.944, 7.662, 11.388], [6.251, 1.048, 8.455], [8.091, 9.01, 7.762], [7.825, 5.892, 12.715], [3.432, 8.661, 8.334], [1.978, 1.286, 10.534], [7.591, 8.76, 13.218], [0.709, 1.144, 8.329], [7.521, 3.103, 12.845], [4.889, 4.062, 7.461], [10.206, 6.31, 10.458], [2.571, 5.163, 8.162], [4.986, 8.916, 5.933], [3.231, 5.716, 11.529], [1.615, 0.246, 9.352], [0.42, 9.686, 12.842], [0.806, 8.001, 5.441], [0.138, 6.085, 7.106], [6.625, 2.439, 6.31], [4.701, 8.637, 12.774], [7.464, 1.354, 10.72], [7.664, 4.186, 10.636], [9.722, 2.435, 11.45], [9.051, 6.026, 9.402], [2.56, 6.96, 10.665], [2.778, 10.134, 8.326], [0.642, 8.813, 11.548], [1.266, 2.675, 8.216], [3.678, 4.028, 8.528], [6.469, 0.862, 6.83], [3.564, 7.862, 9.765], [4.963, 10.133, 12.159], [3.711, 0.552, 11.967], [7.447, 4.266, 8.091], [7.717, 10.283, 6.774], [4.834, 8.659, 7.539], [3.55, 8.438, 5.246], [6.81, 0.25, 9.772], [1.484, 5.181, 6.936], [7.299, 7.582, 7.524], [1.63, 3.33, 11.864], [7.83, 9.563, 9.27], [5.972, 0.408, 13.192], [5.354, 0.035, 5.906], [5.591, 4.893, 12.221], [2.321, 7.546, 5.868], [10.079, 9.75, 18.116], [9.642, 7.257, 19.001], [3.364, 3.952, 23.388], [5.81, 7.446, 23.435], [0.016, 1.697, 18.784], [6.129, 5.694, 21.623], [7.246, 0.446, 21.903], [3.582, -0.174, 14.907], [3.409, 5.691, 21.427], [7.528, 9.177, 17.61], [2.024, 8.273, 14.698], [8.663, 9.194, 21.426], [7.247, 3.946, 21.909], [8.617, 7.447, 23.384], [3.363, 0.447, 23.378], [1.998, 7.444, 21.905], [5.805, 0.442, 23.428], [1.55, 10.246, 14.447], [7.866, 0.429, 19.792], [0.407, 0.557, 15.914], [6.285, 7.383, 17.77], [4.378, 4.23, 18.428], [8.611, 0.448, 23.38], [5.405, 8.347, 16.185], [3.773, 4.778, 16.258], [9.911, 5.694, 23.012], [2.265, 7.443, 19.767], [1.998, 3.946, 21.909], [4.663, 9.192, 23.007], [6.128, 2.196, 21.621], [0.883, 9.195, 21.625], [6.25, 3.456, 17.882], [5.331, 3.459, 16.065], [5.808, 3.941, 23.439], [2.164, 5.367, 17.415], [8.657, 2.2, 21.427], [4.66, 5.693, 23.015], [1.995, 0.446, 21.908], [3.408, 2.202, 21.429], [8.568, 5.633, 19.26], [7.25, 7.444, 21.909], [8.777, 2.259, 19.275], [0.879, 5.694, 21.618], [2.396, 0.56, 19.709], [8.574, 0.732, 12.997], [2.661, 3.784, 15.064], [1.344, 0.538, 17.897], [8.615, 3.952, 23.385], [3.411, 9.192, 21.423], [0.878, 2.195, 21.618], [7.756, 2.151, 17.527], [7.158, 7.519, 19.684], [2.218, 3.921, 19.847], [2.661, 1.984, 17.458], [3.444, 2.378, 19.24], [4.542, 6.768, 18.33], [9.91, 9.194, 23.014], [3.042, 5.674, 19.242], [0.56, 7.442, 23.435], [0.554, 0.446, 23.436], [4.66, 2.195, 23.014], [3.892, 6.265, 14.96], [0.558, 3.942, 23.435], [7.149, 5.6, 17.639], [3.367, 7.445, 23.377], [8.663, 9.05, 19.34], [9.909, 2.195, 23.012], [4.013, 8.297, 14.708], [7.309, 3.886, 19.749], [9.1, 10.127, 16.369], [6.134, 9.193, 21.615], [8.657, 5.696, 21.426], [9.644, 8.594, 15.484], [0.836, 7.495, 16.933], [4.114, 2.053, 14.487], [1.88, 5.346, 13.618], [1.994, 1.442, 13.444], [0.403, 3.953, 16.391], [2.302, 9.324, 17.436], [7.492, 0.124, 15.241], [9.252, 7.15, 13.831], [6.502, 7.504, 11.6], [5.729, 0.196, 16.867], [3.747, 9.073, 19.139], [9.665, 4.214, 18.628], [0.163, 5.664, 14.948], [1.984, 7.901, 11.854], [5.301, 1.874, 18.742]]}, "run_times": ["melt and quench of 2 cells with the learned potential PET-MAD, 64 runs (160 atoms): 2,418 to 5,605 s each on 4 vCPUs (AMD EPYC, Intel Xeon).", "r²SCAN relaxation, 128 runs (160 atoms): 101 to 1,026 s each on 16 vCPUs (AMD EPYC, Intel Xeon).", "HSE06 single point, 4 runs (160 atoms): 413 to 654 s each on 16 vCPUs (AMD EPYC)."]}